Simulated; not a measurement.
{"formula": "CoPdSn4", "space_group": "R-3m", "property": "Bader charges", "method": {"name": "r²SCAN, with Bader's analysis of the density", "program": "our DFT code", "known_error": "In our tests on over 100 crystals, our DFT code's and VASP's mean charges of an element differed by 0.01 e in the median, and by about 0.3 e at most, in perchlorates, where our DFT code's match a calculation with all the electrons."}, "notes": ["Sites are numbered by element in the order of the structure's list, and are given only where an element's atoms differ by 0.05 e or more.", "A Bader charge is not an oxidation state: in a salt it's usually smaller, and in an alloy it also counts how the atoms share the space.", "Our own script averages the atoms' charges, and gives any maximum of the density on a bond between two like atoms of a non-metal or metalloid to those atoms.", "Electrons between the atoms, as in an electride, count as an atom's unless the density has a maximum there.", "The values leave out spin–orbit coupling.", "The remaining notes are on the crystal's structure and ground state.", "r²SCAN puts the magnetic metals Cr, Fe and Co too low in energy beside many of their compounds, so one that has been made can seem unstable, most of all where that element is among its competing phases. r²SCAN puts grey tin, the reference for Sn, about 0.1 eV per atom too far below white tin, the metal (against the real difference in Mehl et al., arXiv:2010.07168). So a metal's formation energy can be about 0.1 eV too high for each Sn atom, as our fit to measured intermetallics also finds, with a wide scatter. That changes its energy above the hull only where elemental Sn is a competing phase."], "structure": {"cell": {"a": 4.445, "c": 21.999}, "sites": [["Co", "3a", 0, 0, 0], ["Pd", "3b", 0, 0, 0.5], ["Sn", "6c", 0, 0, 0.1197], ["Sn", "6c", 0, 0, 0.3712]], "relaxed_in": "r²SCAN", "starting_structure": "a guess, made by putting other elements into a known structure and scaling its cell"}, "values": {"mean_charges_e": {"Co": -0.47, "Pd": -0.86, "Sn": 0.33}, "charges_of_unlike_sites_e": {"Sn1": 0.39, "Sn2": 0.28}, "mean_basin_volumes_Å3": {"Co": 15.1, "Pd": 20.8, "Sn": 22.4}}, "ground_state": {"method": "r²SCAN", "program": "our DFT code", "energy_above_hull_meV_per_atom": 25, "magnetic_order": "none"}, "run_times": {"this_property": ["Our DFT code, r²SCAN single point with Bader charges (6 atoms, 864 k-points): 40 s on 4 vCPUs (Intel Xeon)."]}}